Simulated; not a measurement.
{"formula": "LiIO3", "space_group": "P6_3", "property": "infrared spectrum", "method": {"name": "r²SCAN, from the harmonic vibrations at Γ and the Born charges", "program": "dft", "known_error": "In our tests of r²SCAN on 200 measured infrared and Raman lines of 41 crystals, half of the frequencies were within 1.6% and nine in ten within 7%, soft ones worst, but no intensity was compared with a measurement."}, "notes": ["By symmetry, the optical modes are 5E2, seen in Raman spectra alone; 4A + 4E1, seen in both Raman and infrared spectra; and 5B, seen in neither.", "Only a few kinds of bond are examined in naming a mode's motion, so it may also stretch others.", "The lines are at their harmonic, transverse frequencies. Stability away from Γ wasn't calculated. Intensities are areas, averaged over directions and for a mole of the formula as it's written. A relative one has the largest as 100, and is null where symmetry forbids the line. Brackets give the direction of the field that is absorbed. Only the main shares of the kinetic energy are given.", "The values leave out spin–orbit coupling.", "The remaining notes are on the crystal's structure and ground state.", "The gap in r²SCAN is typically 20 to 30% too narrow, by our tests."], "values": {"infrared_active_lines": 8, "strongest_line_cm-1": 756, "its_intensity_km_per_mol": 1028, "total_intensity_km_per_mol": 2695, "highest_polar_longitudinal_frequency_cm-1": 840, "lines": [{"frequency_cm-1": 96, "symmetry": "E2", "relative_intensity": null, "raman_active": true, "kinetic_energy": "I 69%, O 27%", "motion": "shifts IO₃ groups"}, {"frequency_cm-1": 145, "symmetry": "B", "relative_intensity": null, "raman_active": false, "kinetic_energy": "I 83%, O 17%", "motion": "shifts IO₃ groups"}, {"frequency_cm-1": 149, "symmetry": "A (∥ c)", "relative_intensity": 0, "raman_active": true, "kinetic_energy": "O 99%", "motion": "turns IO₃ groups"}, {"frequency_cm-1": 175, "symmetry": "E1 (⊥ c)", "relative_intensity": 4, "raman_active": true, "kinetic_energy": "O 92%", "motion": "turns IO₃ groups"}, {"frequency_cm-1": 190, "symmetry": "B", "relative_intensity": null, "raman_active": false, "kinetic_energy": "O 97%", "motion": "turns IO₃ groups"}, {"frequency_cm-1": 212, "symmetry": "E2", "relative_intensity": null, "raman_active": true, "kinetic_energy": "O 88%", "motion": "turns IO₃ groups"}, {"frequency_cm-1": 227, "symmetry": "A (∥ c)", "relative_intensity": 3, "raman_active": true, "kinetic_energy": "Li 82%"}, {"frequency_cm-1": 287, "symmetry": "E2", "relative_intensity": null, "raman_active": true, "kinetic_energy": "Li 93%"}, {"frequency_cm-1": 327, "symmetry": "E1 (⊥ c)", "relative_intensity": 53, "raman_active": true, "kinetic_energy": "O 86%", "motion": "bends IO₃ groups"}, {"frequency_cm-1": 344, "symmetry": "E2", "relative_intensity": null, "raman_active": true, "kinetic_energy": "O 94%", "motion": "bends IO₃ groups"}, {"frequency_cm-1": 344, "symmetry": "E1 (⊥ c)", "relative_intensity": 49, "raman_active": true, "kinetic_energy": "Li 87%"}, {"frequency_cm-1": 360, "symmetry": "A (∥ c)", "relative_intensity": 37, "raman_active": true, "kinetic_energy": "O 74%", "motion": "bends IO₃ groups"}, {"frequency_cm-1": 390, "symmetry": "B", "relative_intensity": null, "raman_active": false, "kinetic_energy": "O 82%", "motion": "bends IO₃ groups"}, {"frequency_cm-1": 500, "symmetry": "B", "relative_intensity": null, "raman_active": false, "kinetic_energy": "Li 87%"}, {"frequency_cm-1": 753, "symmetry": "E2", "relative_intensity": null, "raman_active": true, "kinetic_energy": "O 87%", "motion": "stretches I–O antisymmetrically"}, {"frequency_cm-1": 756, "symmetry": "E1 (⊥ c)", "relative_intensity": 100, "raman_active": true, "kinetic_energy": "O 86%", "motion": "stretches I–O antisymmetrically"}, {"frequency_cm-1": 790, "symmetry": "A (∥ c)", "relative_intensity": 16, "raman_active": true, "kinetic_energy": "O 94%", "motion": "stretches I–O symmetrically"}, {"frequency_cm-1": 815, "symmetry": "B", "relative_intensity": null, "raman_active": false, "kinetic_energy": "O 93%", "motion": "stretches I–O symmetrically"}]}, "structure": {"cell": {"a": 5.477, "c": 5.142}, "sites": [["Li", "2a", 0, 0, 0], ["I", "2b", "1/3", "2/3", 0.0716], ["O", "6c", 0.0956, 0.7551, 0.2376]], "relaxed_in": "r²SCAN", "starting_structure": "a measured one from the Crystallography Open Database"}, "ground_state": {"method": "r²SCAN", "program": "dft", "energy_above_hull_meV_per_atom": 0, "magnetic_order": "none"}, "notes_on_the_results": {"notes": ["The Born charges, as means over directions and each element's atoms, are 1.32 for Li, 3.44 for I and −1.59 for O. A line's dipole needn't follow from the mean Born charges, since their principal values run from −2.52 to −0.92 for O."]}, "run_times": {"this_property": ["r²SCAN DFPT Γ-point phonons, permittivity and Born charges with their ground state (10 atoms, 5×5×5 k-mesh, further k-points of its own for the field's response): 15 s on 16 vCPUs (AMD EPYC)."]}}